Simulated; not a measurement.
{"step": "NH2* + O* → NH* + OH*", "face": "Mo(110)", "about": "Part of a network of reactions for the thermal atomic layer deposition of Mo on itself. The slab was cut from the crystal at rev-vdW-DF2's lattice (a = 3.149 Å), and is 6.7 Å thick, with its lowest 50% of atoms held. In rev-vdW-DF2's tests of this slab with Cl, CO and an adatom, a finer k-mesh than the energies' moved an energy of adsorption by up to 0.03 eV (1.5%), a wider cell (where the site was the same) by 0.02 eV (0.8%), and more held layers by 0.02 eV (0.9%), where the percentages are of those energies' mean size. ", "method": "Plane-wave PAW DFT in our DFT code. rev-vdW-DF2 made the structures and vibrations, from starts that learned potentials proposed, and r²SCAN+rVV10, optB88-vdW and RPBE are single points on those structures. optB88-vdW is close kin to rev-vdW-DF2, so their agreement shows little, and RPBE has no dispersion, so it binds large fragments too weakly. A star marks what is adsorbed. Each fragment is alone in its cell on a clean face, where a film that grows is crowded and rough. Energies are electronic, with no zero-point energy unless they say so. The slab is Mo64, with its lowest 32 atoms held, in a cell of 1.12 nm² by 22.5 Å, with a dipole correction. Its k-mesh is 2×2 shifted for structures and 3×3 for energies, which are extrapolated from a Gaussian smearing of 0.2 eV. Each energy had a search for lower electronic states. rev-vdW-DF2's also tested for a magnet, and the other methods have spin only where it found one. Wavenumbers are with the slab held still, so by the reduced mass the stretch of a bond to one of its atoms is too low, by up to about half where that atom is much the lighter. Reactants and products are each at their lowest found, and apart, from runs that aren't among those timed here. Atoms count as bonded within 1.22 times the sum of their covalent radii plus 0.1 Å, and hollows of different stacking aren't told apart.", "search": "The learned potential PET-MAD began 18 scans and 40 guesses with the bonds half made, and refined the lowest, which it also tried at 24 other places. Another learned potential climbed from 32 copies of the lowest tops. DFT tried 2 of the lowest paths, and a lower one may exist. Moves between sites and conformers are taken to be faster than the step. One calculator jumped between all these structures, which is the likely cause of any warning on its trajectory's energy.", "known_errors": ["Against 15 barriers of small molecules on Ru, Rh, Ir and NiAl, derived from measurements (three are those of functionals that match molecular beams, one of them RPBE), the mean absolute error was 0.41 eV (46% of the mean size) in rev-vdW-DF2, 0.50 (55%) in r²SCAN+rVV10, 0.35 (39%) in optB88-vdW and 0.16 (18%) in RPBE. On average rev-vdW-DF2 put the 7 from the gas 0.56 eV (77%) too low, the 5 splittings on the surface 0.29 eV (31%) too low and the 3 recombinations 0.28 eV (22%) too high. In rev-vdW-DF2, 29 differences between them of over 0.2 eV (0.87 on average) were 58% off, and 86% had the right sign. So rev-vdW-DF2 missed our pass mark (0.2 eV and 25%, with differences under 50% off and 85% right in sign). RPBE met it. Trends between faces are barely tested. No measured case had a halogen, a precursor or a large ligand, or was on Mo or a silicide.", "A random 162 steps were searched again on PET-MAD alone, about three times as hard and from another seed. In rev-vdW-DF2 its top was over 0.1 eV lower (about 14% of a typical barrier) in 24, and that much higher in 11. Only 10 of the lower ones were converged saddles that lead to the products, and those were at most 0.5 eV lower.", "As a test of the program alone, VASP made r²SCAN+rVV10 single points on the same structures for 1099 steps of smaller fragments without spin. Its barriers differed from our DFT code's by a mean 0.004 eV (0.6% of their mean size), and by at most 0.03."], "outcome": "The top is a saddle that was converged on DFT's forces, with a negative curvature along its mode. DFT relaxations from its two sides gave the structures before and after it. Those could stop at 0.05 eV/Å, so either may be a shelf and no true minimum.", "top_above_the_reactants_eV": {"rev-vdW-DF2": 1.0, "r²SCAN+rVV10": 1.0, "optB88-vdW": 1.07, "RPBE": 1.13, "range": "0.13 eV, 12% of their mean size (0.07 eV without RPBE)"}, "reaction_energy_eV": {"rev-vdW-DF2": 0.2, "r²SCAN+rVV10": 0.14, "optB88-vdW": 0.22, "RPBE": 0.29, "range": "0.15 eV, 71% of their mean size (0.08 eV without RPBE)", "signs": "agree"}, "rates": {"about": "By transition-state theory, at kT/h over the highest in free energy of the top and the two sides, with no tunnelling, diffusion or count of equivalent paths. Where two fragments meet, a constant is per site, and is to be multiplied by both coverages. The adsorbate's atoms vibrate harmonically on a rigid slab, with imaginary modes and those under 50 cm⁻¹ raised to that, which understates the entropy of what is loosely bound.", "°C": [200, 300, 400], "forward": {"rev-vdW-DF2_zero_point_change_to_the_top_eV": -0.16, "rev-vdW-DF2_prefactor_over_the_top_at_300_°C_per_s": "4.7e+12", "log10_rate_constant_per_s": {"rev-vdW-DF2": [3.7, 5.3, 6.4], "r²SCAN+rVV10": [3.7, 5.3, 6.4], "optB88-vdW": [2.9, 4.7, 5.9], "RPBE": [2.3, 4.1, 5.4], "range": [1.4, 1.2, 1.0], "range_without_RPBE": [0.8, 0.6, 0.5]}}, "backward": {"rev-vdW-DF2_zero_point_change_to_the_top_eV": -0.12, "rev-vdW-DF2_prefactor_over_the_top_at_300_°C_per_s": "4.7e+12", "log10_rate_constant_per_s": {"rev-vdW-DF2": [5.4, 6.7, 7.6], "r²SCAN+rVV10": [4.8, 6.2, 7.2], "optB88-vdW": [4.9, 6.3, 7.2], "RPBE": [5.0, 6.3, 7.3], "range": [0.6, 0.5, 0.4], "range_without_RPBE": [0.6, 0.5, 0.4]}}}, "in_rev-vdW-DF2": {"apart": {"NH2*": "N to 2 Mo", "O*": "O to 3 Mo", "NH*": "N to 3 Mo", "OH*": "O to 3 Mo"}, "along_the_path": {"before": {"eV_against_the_top_on_the_structures_mesh": -0.89, "parting_N1–H3_Å": 1.03, "forming_H3–O4_Å": 2.18, "bonded": "N to 2 Mo; O to 3 Mo"}, "top": {"eV_against_the_top_on_the_structures_mesh": 0.0, "parting_N1–H3_Å": 1.39, "forming_H3–O4_Å": 1.22, "bonded": "N to 3 Mo; H to 1 Mo; O to 3 Mo"}, "after": {"eV_against_the_top_on_the_structures_mesh": -0.8, "parting_N1–H3_Å": 3.28, "forming_H3–O4_Å": 0.97, "bonded": "N to 3 Mo; O to 3 Mo"}}, "at_the_top": {"bonds_to_the_slab_Å": {"N1–Mo(s)": [2.12, 2.14, 2.31], "H3–Mo(s)": [2.06], "O4–Mo(s)": [2.09, 2.14, 2.22]}, "own_bonds_Å": {"N1–H2": 1.03, "H3–O4": 1.22}, "bader_charge_e": -1.59, "bader_charges_e": {"N1": -1.34, "H2": 0.38, "H3": 0.52, "O4": -1.14}, "work_function_eV": {"clean": 4.84, "with_it": 4.59}, "d_band_centre_of_the_bonded_atoms_when_clean_eV": -0.21, "largest_move_of_a_slab_atom_Å": 0.18, "wavenumbers_cm-1": "1420i 253 313 349 432 491 529 672 696 1028 1501 3360", "structure_Å": "N1 0.00 0.00 1.45; H2 -0.04 0.42 2.38; H3 0.43 -1.29 1.71; O4 0.89 -2.36 1.36; Mo(s) -1.52 -0.57 0.08; Mo(s) 1.47 -0.67 0.04; Mo(s) 0.38 1.82 0.07; Mo(s) -0.51 -3.22 0.07; Mo(s) 2.30 -3.29 0.05"}}, "run_times": ["a search for a fragment's poses with the learned potential PET-MAD (67 atoms): 61 s on 16 vCPUs (AMD EPYC).", "a search for a step's saddles with the learned potential PET-MAD (68 atoms): 358 s on 16 vCPUs (AMD EPYC).", "rev-vdW-DF2 search for a saddle and its ends in our DFT code, with the learned potential PET-MAD choosing the steps (68 atoms): 479 s on 16 vCPUs (AMD EPYC).", "rev-vdW-DF2 relaxation of a slab in our DFT code (64 atoms): 29 s on 16 vCPUs (AMD EPYC).", "rev-vdW-DF2 single point on a slab in our DFT code, with a search for lower electronic states, 3 runs (64 to 68 atoms): 19 to 246 s each on 16 vCPUs (AMD EPYC).", "r²SCAN+rVV10 single point on a slab in our DFT code, with a search for lower electronic states, 2 runs (64 to 68 atoms): 114 to 123 s each on 16 vCPUs (AMD EPYC).", "optB88-vdW single point on a slab in our DFT code, with a search for lower electronic states, 2 runs (64 to 68 atoms): 37 to 57 s each on 16 vCPUs (AMD EPYC).", "RPBE single point on a slab in our DFT code, with a search for lower electronic states, 2 runs (64 to 68 atoms): 32 to 44 s each on 16 vCPUs (AMD EPYC).", "searches for saddles and their ends with a learned potential, and not DFT (68 atoms): 15 s on one shared H100.", "rev-vdW-DF2 force constants of an adsorbate by finite differences in our DFT code (68 atoms): 278 s on 16 vCPUs (AMD EPYC)."]}